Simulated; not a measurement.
{"formula": "FeIrPd", "space_group": "P4/nmm", "property": "magnetocrystalline anisotropy and orbital moments", "method": {"name": "r²SCAN with spin–orbit coupling, in the projected form, by second variation, summed by tetrahedra", "program": "dft", "known_error": "On 20 ferromagnetic metals in our tests, given their measured structures and orders, it had the measured easy direction for 16 and the anisotropy constant within a factor of two for 10, but another order can reverse its sign. r²SCAN has no unique form for spins that can tilt. On 60 random magnets with small cells, in the DFT code but with smearing, older PAW data and coarser k-meshes, the spin–orbit part in its multicollinear form, which we trust less, differed from the projected form's by a median of 21%, and had the other sign for 6. In the projected form, second variation came within 10% of self-consistent runs for 56 of the 58 of those that had both."}, "notes": ["In the calculated order, spins are opposed in all of the Fe–Fe pairs at 2.76 Å and in none at 3.90 Å. The real crystal's pattern can be another.", "The anisotropy is for 0 K, and includes the dipolar energy. We haven't tested the orbital moments against measurements.", "The remaining notes are on the crystal's structure and ground state.", "r²SCAN puts the magnetic metals Cr, Fe and Co too low in energy beside many of their compounds, so one that has been made can seem unstable, most of all where that element is among its competing phases.", "r²SCAN can give a metal moments that are too large, or that the real one lacks, and can choose the wrong order."], "caution": "Some of these results are doubtful; see the notes after them.", "structure": {"origin_choice": 2, "cell": {"a": 2.757, "c": 10.949}, "sites": [["Fe", "2c", 0.25, 0.25, 0.2444], ["Ir", "2c", 0.25, 0.25, 0.9115], ["Pd", "2c", 0.25, 0.25, 0.5934]], "relaxed_in": "r²SCAN", "starting_structure": "a calculated one from the Alexandria database"}, "values": {"anisotropy_constant_MJ_per_m3": 0.74, "anisotropy_energy_meV_per_magnetic_atom": 0.19, "easy_axis": "c", "hard_axis": "[110]", "direction_is_clear_of_the_k_point_error": true, "orbital_moments_μB": {"spins along c": {"Fe": 0.077, "Ir": -0.01, "Pd": -0.002}, "spins along [1 −1 0]": {"Fe": 0.082, "Ir": 0.015, "Pd": 0.004}}}, "ground_state": {"method": "r²SCAN", "program": "dft", "energy_above_hull_meV_per_atom": 61, "magnetic_order": "antiferromagnetic"}, "notes_on_the_results": {"notes": ["Spin–orbit coupling is added to the collinear state by second variation. In r²SCAN the spin moments within atomic spheres are Fe ±3.26, Ir ±0.09 μB.", "The easiest direction is c. Spins along [1 −1 0] cost 0.192 meV per magnetic atom more, and along [110], the hardest, 0.332. The barrier between the first two is K = 0.74 MJ/m³, to within about 0.25 from the k-points and how they are summed. The order has less symmetry than the crystal, and these directions are for one of its domains.", "In meV per magnetic atom, the energy along [1 −1 0] less that along c is made of +0.271 from spin–orbit coupling in second variation with smearing, −0.129 from removing the smearing and +0.051 from the dipolar fields between the atoms (without a sample's shape). Half the change in each element's spin–orbit energy is Fe −0.154, Ir +0.381, Pd −0.267. That splits what two elements cause together equally between them, and would add up to the first part if second order were exact. Here the shares add up to −0.040, which is far from it, so they are at best a rough guide to which element causes the anisotropy.", "Orbital moments are means over a site's atoms, projected on orthogonalised (Löwdin) atomic orbitals, in second variation, and positive where parallel to the atom's spin.", "The elements' parts nearly cancel, so second variation may be far off a self-consistent result.", "The dipolar part is summed over the spin density of the run without spin–orbit coupling. It leaves out each atom's field on itself, taking an atom to be all the points that lie nearest to it. With touching spheres as the atoms, it would be +0.050 meV per magnetic atom, in place of +0.051.", "In its projected form, r²SCAN sees the spin density only along the direction that is being tested, so a tilt of the spins away from that direction has no exchange field.", "By the DFT code's own check, second variation's spin–orbit part may be off even in sign, through terms of higher order in the coupling or too coarse a k-mesh.", "The finest k-mesh has 7,776 points. The directions' energies are summed on it by tetrahedra, which have no smearing but converge more slowly with the k-mesh. The density, the spin and orbital moments and the elements' shares have a Gaussian smearing of 0.1 eV. The PAW data and the cutoff, of 627 eV, are the defaults of the DFT code.", "The remaining notes are on the crystal's structure and ground state.", "Against the structure on which the magnetic orders were first compared, the lowest one's relaxation strains the crystal by up to 2.4% and shifts atoms by up to 0.05 Å."]}, "run_times": {"this_property": ["r²SCAN single point (12 atoms, 288 k-points, spin-polarised): 28 s on 8 vCPUs (Intel Xeon).", "NumPy and SciPy, dipolar sum over the spin density: 4 s on 8 vCPUs (Intel Xeon).", "r²SCAN single point with force-theorem magnetic anisotropy, continued from the converged state, 2 runs (12 atoms, 288 k-points, spin-polarised): 6.2 min (2,304-point k-mesh for the non-self-consistent bands) and 14 min (7,776-point k-mesh for the non-self-consistent bands) on 8 vCPUs (Intel Xeon).", "Together these used 2.8 vCPU-hours."]}}